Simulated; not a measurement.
{"formula": "Rb2Cu2ZrSe4", "space_group": "C2/m", "property": "band gap", "method": {"name": "HSE06, without phonons or spin–orbit coupling, but for the values that name the coupling", "program": "dft", "known_error": "In our tests on nine compounds of Cu with an early transition metal, HSE06 was usually too wide, by 0.3 eV on average, and in two such oxides of Ag it was within 0.25."}, "notes": ["The change that spin–orbit coupling makes to the gap is from HSE06 made self-consistent with it.", "The remaining notes are on the crystal's structure and ground state.", "r²SCAN+rVV10 puts Cu's and Ag's filled d levels too high, so such a compound's gap is typically 0.6 to 1.1 eV too narrow, and can close."], "structure": {"cell": {"a": 14.515, "b": 3.957, "c": 7.975, "beta": 108.38}, "sites": [["Rb", "4i", 0.1354, 0, 0.5615], ["Cu", "4i", 0.3188, 0, 0.0137], ["Zr", "2a", 0, 0, 0], ["Se", "4i", 0.1941, 0, 0.1738], ["Se", "4i", 0.4817, 0, 0.2238]], "relaxed_in": "r²SCAN+rVV10", "starting_structure": "a calculated one from the Alexandria database"}, "values": {"band_gap_eV": 0.45, "gap_type": "direct", "valence_top_at": "Γ", "conduction_bottom_at": "Γ", "least_direct_gap_eV": 0.45, "band_gap_with_spin_orbit_eV": 0.43, "least_direct_gap_with_spin_orbit_eV": 0.43}, "ground_state": {"method": "r²SCAN+rVV10", "program": "dft", "energy_above_hull_meV_per_atom": 0, "band_gap_eV": 0.0, "magnetic_order": "none"}, "run_times": {"this_property": ["HSE06 single point with band energies, 6 runs (9 atoms): from 21 s (36 k-points, bands at 5 k-points) to 47 s (80 k-points, bands at 4 k-points) on 16 vCPUs (Intel Xeon), summing to 3.4 min.", "HSE06 single point, 3 runs (9 atoms): from 17 s (36 k-points) to 38 s (80 k-points) on 16 vCPUs, summing to 83 s.", "r²SCAN+SOC single point with band energies (9 atoms, 135 k-points, with a search for the band edges over many further k-points): 32 s on 16 vCPUs (Intel Xeon).", "HSE06+SOC single point with band energies, 2 runs (9 atoms, 48 k-points): 76 s (bands at 2 k-points) and 95 s (bands at 5 k-points) on 32 vCPUs (AMD EPYC).", "r²SCAN single point (9 atoms, 48 k-points): 11 s on 4 vCPUs (Intel Xeon).", "r²SCAN single point (9 atoms, 480 k-points): 17 s on 16 vCPUs (Intel Xeon).", "r²SCAN single point with band energies (9 atoms, 225 k-points, bands at 282 k-points): 27 s on 16 vCPUs (Intel Xeon).", "r²SCAN single point with band energies, 2 runs (9 atoms, 225 k-points): 18 s (bands at 22 k-points) and 26 s (bands at 28 k-points) on 4 vCPUs (Intel Xeon).", "Together these used 3.2 vCPU-hours."]}}